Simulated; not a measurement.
{"property": "adsorption energy", "adsorbate": "Hf(OMe)4", "adsorbate_name": "tetramethoxohafnium", "adsorbate_formula": "C4H12HfO4", "surface": "bare θ-TaN(0001), ending in Ta", "series": ["Adsorption of compounds of Hf on bare θ-TaN(0001), ending in Ta, changing the ligands"], "definition": "The energy of the slab with one adsorbate, less those of the relaxed clean slab and the free adsorbate, so that a negative one means binding. It has no zero-point, thermal or spin–orbit term.", "method": "Plane-wave PAW DFT, with a dipole correction and Gaussian smearing of 0.2 eV, extrapolated to none. r²SCAN+rVV10 relaxed the slabs at a cutoff of 570 eV with a shifted 2×2 mesh, and their energies are single points with a shifted 3×3 mesh. rev-vdW-DF2 and vdW-DF2 each relaxed the lowest structure and its references again, with no search of its own (so a looser form may be lower in it) and with the slab scaled to its own lattice, at 510 eV (570 for vdW-DF2). The free adsorbate is in a box, at Γ with 0.01 eV of smearing, relaxed from a conformer that the learned potential OrbMol chose. The DFT code's cutoffs are the middle of a smooth edge, and its single points have its search for lower electronic states. The slab's runs have no spin.", "slab": "The slab was cut from the bulk crystal, with 7 atomic layers, and Ta outermost on both sides. The lowest 3 are held at the bulk's places. Its cell has 48 Ta and 36 N, and one adsorbate on one side, which is 1.12 per nm².", "search": "The learned potential PET-MAD with D3 and another learned potential proposed poses from 240 starts and 48 further moves. DFT took a few steps in 10 trials, and went on to relax 3. The search was for the whole molecule, and didn't look for its reactions, whose products may lie much lower. Starts were put in contact, so a barrier may lie between the gas and a structure here.", "known_errors": "Against 5 measured energies of small molecules on RuO₂, IrO₂ and TiN, r²SCAN+rVV10 failed our check. It missed them by 0.47 eV on average (41% of their mean), mostly binding too strongly. The other methods' errors in the energies were 31% in rev-vdW-DF2, 17% in vdW-DF2 and 36% in RPBE. None of those adsorbates had Hf. Against the RPA on its own structures, on Cu, Ru, Mo and TiN, r²SCAN+rVV10 bound molecules more strongly by 0.42 eV on average (44%, in 38 cases), and atoms and radicals by 0.45 eV (12%, in 17). rev-vdW-DF2 did so by 21% and 13%. In 70 random cases, two searches that were at least as thorough as this one differed by over 0.05 eV in five (by up to 1.2 eV, or about 50%), and in a sixth only one of them found a minimum with the molecule whole. So a lower structure is missed in a few per cent or more. In 25 cases, 1.3 to 2 times the area moved the energy by 0.02 eV on average (1%), and 0.19 at most. On ten metallic faces two more held layers moved CO's and O's energies by 0.06 eV on average (2%), and by 0.13 at most.", "notes": ["θ-TaN has the structure of WC, and isn't the usual hexagonal phase, ε. Barrier films are mostly cubic or amorphous.", "The energies count from a single molecule, but its vapour can be largely dimers or larger clusters, from which it would bind less strongly.", "The energies here count from a higher, metastable form."], "doubts": ["Some of these results are doubtful; see the notes after them."], "adsorption_energy_eV": {"r²SCAN+rVV10": -3.97, "rev-vdW-DF2": -3.36, "vdW-DF2": null}, "why_null": {"vdW-DF2": "It didn't keep this form in that functional. It is split into C3H9HfO3 (bonded to the surface's Ta) and CH3O (bonded to the surface's Ta). Within the adsorbate 1 Hf–O bond opened."}, "agreement": "The 2 functionals agree on the sign. They span 0.61 eV, or 15% of r²SCAN+rVV10's value.", "in_r²SCAN+rVV10": {"geometry": {"about": "A bond here is a distance within 0.4 Å of the sum of two covalent radii, or 0.3 Å with H.", "binding": "Its Hf is bonded to 1 Ta of the surface; 2 of its O are each bonded to 1 Ta of the surface; 1 of its O is bonded to 2 Ta of the surface; 1 of its H is bonded to 1 Ta of the surface; 1 of its C is bonded to 1 Ta of the surface.", "bonds_to_the_surface": {"adsorbate Hf (which had bonds to 4 O) to surface Ta (which had 3 N among its neighbours)": {"ang": [2.85], "bond_index_ICOBI": [0.51]}, "adsorbate O (which had bonds to 1 C and 1 Hf) to surface Ta (which had 3 N among its neighbours)": {"ang": [2.14, 2.17, 2.27, 2.27], "bond_index_ICOBI": [0.46, 0.42, 0.33, 0.35]}, "adsorbate H (which had bonds to 1 C) to surface Ta (which had 3 N among its neighbours)": {"ang": [2.15], "bond_index_ICOBI": [0.08]}, "adsorbate C (which had bonds to 3 H and 1 O) to surface Ta (which had 3 N among its neighbours)": {"ang": [2.78], "bond_index_ICOBI": [0.11]}}, "height_of_its_lowest_O_over_the_outermost_Ta_ang": 1.68, "its_most_changed_bonds_free_and_adsorbed_ang": {"Hf–O": [[1.916, 2.299], [1.916, 2.032], [1.916, 2.007], [1.916, 1.933]], "C–O": [[1.392, 1.445], [1.391, 1.424], [1.391, 1.424], [1.392, 1.402]], "C–H": [[1.095, 1.126], [1.095, 1.088], [1.095, 1.097], [1.095, 1.094]]}, "largest_move_in_the_slab_but_for_H_ang": {"Ta": 0.12}, "shortest_distance_to_its_periodic_images_ang": 3.43}, "parts_of_the_energy_eV": {"straining_the_slab": 0.39, "straining_the_adsorbate": 2.64, "between_its_periodic_images_without_the_slab": -0.01, "joining_the_two_in_those_shapes": -6.99}, "rVV10's_term_within_the_whole_eV": -0.99, "bader_charges_e": {"net_on_the_adsorbate's_atoms": -0.85, "at_its_closest_bonds_before_and_after": {"adsorbate Hf (which had bonds to 4 O)": [2.65, 2.07], "adsorbate O (which had bonds to 1 C and 1 Hf)": [-1.27, -1.27], "adsorbate H (which had bonds to 1 C)": [-0.01, -0.04], "adsorbate C (which had bonds to 3 H and 1 O)": [0.63, 0.42]}}, "dipole_of_the_free_adsorbate_debye": 0.01, "work_function_clean_and_covered_eV": [5.23, 3.08], "d_band_centre_of_the_clean_site_from_the_fermi_level_eV": {"Ta": 1.42}, "other_relaxed_structures": [{"binding": "Its Hf is bonded to 1 Ta of the surface; 3 of its O are each bonded to 1 Ta of the surface.", "closest_bonds": ["adsorbate Hf (which had bonds to 4 O) to surface Ta (which had 3 N among its neighbours), 2.74 Å", "adsorbate O (which had bonds to 1 C and 1 Hf) to surface Ta (which had 3 N among its neighbours), 2.08 Å"], "energy_from_the_same_zero_eV": -3.75}], "structure": {"about": "In Å, from the slab's nearest atom, with z along the outward normal.", "cell_ang": [[10.15, 0.0, 0.0], [-5.075, 8.79, 0.0], [0.0, 0.0, 33.0]], "adsorbate": ["Hf 1.34 -1.57 2.43", "C -0.46 0.95 3.05", "O 0.07 0.00 2.14", "H -1.54 1.02 2.90", "H -0.26 0.62 4.08", "H -0.01 1.92 2.87", "C -0.63 -3.94 3.06", "O -0.10 -2.95 2.19", "H -0.14 -4.90 2.87", "H -0.46 -3.64 4.10", "H -1.70 -4.04 2.88", "C 3.37 -2.53 4.80", "O 2.32 -2.01 4.03", "H 3.97 -1.72 5.23", "H 4.02 -3.16 4.18", "H 2.97 -3.14 5.62", "C 4.09 -0.03 2.44", "O 2.91 -0.10 1.61", "H 4.43 -1.03 2.71", "H 4.90 0.58 1.95", "H 3.85 0.57 3.33"], "nearest_atoms_of_the_slab": ["Ta 0.00 0.00 0.00", "Ta 5.25 -0.05 -0.08", "Ta 0.04 -3.03 0.02", "Ta 2.61 -1.54 -0.12", "Ta 2.57 1.41 -0.06", "Ta 5.14 2.87 -0.10", "Ta -2.50 -4.50 -0.10", "Ta 0.06 2.90 -0.10", "Ta -2.50 1.46 -0.10", "N 3.46 -0.04 -1.53", "Ta 5.17 -3.00 -0.08", "Ta -2.52 -1.53 -0.10", "N 5.99 1.41 -1.56", "Ta 2.60 -4.42 -0.08"]}}, "as_the_other_functionals_relaxed_it": {"rev-vdW-DF2": {"lattice_longer_by_percent": 0.3, "bond_from_its_Hf_to_Ta_ang": 2.85}}, "orbital_levels_from_the_vacuum_eV": {"about": "An empty level within 1.2 eV of the vacuum is left out.", "r²SCAN+rVV10": {"free_adsorbate": {"highest_filled": -6.27}}}, "notes_on_the_results": {"doubts": ["It counts as whole, but has 1 Hf–O bond stretched by over 18%, and so has gone part of the way to a reaction."]}, "runs_below": "They are those on the slab with its adsorbate, and any that ran out of memory. The references' had like inputs, and are left out with their warnings. The first steps were stopped after six on purpose, which the DFT code can call a failure.", "run_times": ["run in the DFT code that needed more memory, 3 runs: 59 to 1,112 s each on 8 vCPUs (AMD EPYC).", "relaxations with a learned potential, and not DFT (105 atoms): 42 s on one shared H100.", "search for poses with the learned potential PET-MAD-S 1.6.0 and D3 (105 atoms): 1,298 s on 16 vCPUs (AMD EPYC).", "r²SCAN+rVV10 first steps from several poses in the DFT code, 3 runs (105 atoms): 677 to 1,915 s each on 8 vCPUs (AMD EPYC, Intel Xeon).", "r²SCAN+rVV10 relaxation, 3 runs (105 atoms): 640 to 3,516 s each on 8 vCPUs (AMD EPYC, Intel Xeon).", "r²SCAN+rVV10 single point (105 atoms): 1,985 s on 16 vCPUs (Intel Xeon).", "r²SCAN+rVV10 single point (105 atoms): 1,147 s on 8 vCPUs (Intel Xeon).", "rev-vdW-DF2 relaxation (105 atoms): 349 s on 8 vCPUs (AMD EPYC).", "rev-vdW-DF2 single point (105 atoms): 244 s on 8 vCPUs (Intel Xeon).", "vdW-DF2 relaxation (105 atoms): 2,139 s on 8 vCPUs (Intel Xeon).", "vdW-DF2 single point (105 atoms): 404 s on 8 vCPUs (Intel Xeon)."]}